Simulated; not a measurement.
{"formula": "NaBiO3", "space_group": "R-3", "property": "effective masses", "method": {"name": "r²SCAN without spin–orbit coupling or phonons, as the bare bands' conductivity masses, averaged over each edge's carriers at 300 K", "program": "The DFT code and BoltzTraP2 26.3.1", "known_error": "We have no test on bands as narrow as its holes', whose masses depend strongly on the functional, and whose real carriers often hop as small polarons, while in our tests the electrons' masses of 12 semiconductors were 8% off HSE06's."}, "notes": ["A carrier's mass is the harmonic mean over directions.", "The distance to the next band is the least at one k-point, among the states within 0.1 eV of the edge.", "Spin–orbit coupling on its heavy atoms can change the masses markedly.", "Coordinates of k are in the reciprocal axes of the conventional cell.", "The remaining notes are on the crystal's structure and ground state.", "The gap in r²SCAN is typically 20 to 30% too narrow, by our tests."], "caution": "Some of these results are doubtful; see the notes after them.", "structure": {"cell": {"a": 5.586, "c": 15.893}, "sites": [["Na", "6c", 0, 0, 0.1388], ["Bi", "6c", 0, 0, 0.3433], ["O", "18f", 0.0169, 0.3869, 0.9254]], "relaxed_in": "r²SCAN", "starting_structure": "a measured one from the Crystallography Open Database"}, "values": {"electron_mass_mₑ": 0.41, "electron_masses_by_direction_mₑ": {"in the ab plane": 0.37, "along c": 0.52}, "electron_density_of_states_mass_mₑ": 0.4, "effective_density_of_conduction_states_at_300_K_per_cm3": 6.4e+18, "conduction_bottom_at": "Γ", "distance_to_the_next_conduction_band_eV": 2.36, "hole_mass_mₑ": 12, "hole_masses_by_direction_mₑ": {"in the ab plane": 10, "along c": 17}, "hole_density_of_states_mass_mₑ": 25, "effective_density_of_valence_states_at_300_K_per_cm3": 3.2e+21, "valence_top_at": "near k = (0.55, −0.37, 0.37)", "distance_to_the_next_valence_band_eV": 0.0}, "ground_state": {"method": "r²SCAN", "program": "dft", "energy_above_hull_meV_per_atom": 0, "magnetic_order": "none"}, "notes_on_the_results": {"notes": ["HSE06 puts the valence top near k = (0.21, 0.07, 0.71), so the holes' masses may differ from these."]}, "run_times": {"this_property": ["r²SCAN single point with band energies, 2 runs (10 atoms, 4×4×4 k-mesh): 5 s (bands at 1 k-point) and 7 s (bands at 74 k-points) on 4 vCPUs (AMD EPYC).", "r²SCAN single point with band energies, 4 runs (10 atoms, 4×4×4 k-mesh): from 6 s (bands at 269 k-points) to 11 s (bands at 320 k-points) on 16 vCPUs (AMD EPYC), summing to 32 s.", "BoltzTraP2, band interpolation and Boltzmann transport (10 atoms, 8 bands, 609 irreducible k-points): 9 s on 4 vCPUs (AMD EPYC).", "Together these used 9.9 vCPU-minutes."]}}